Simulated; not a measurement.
{"formula": "Cr2O5", "space_group": "P2_12_12_1", "property": "refractive index and optical absorption", "method": {"name": "r²SCAN+U by independent particles, moved to HSE06's gap, without excitons, local fields, phonons or spin–orbit coupling", "program": "dft", "known_error": "We have no test on magnets, and in our tests on 54 other crystals with direct gaps over 1.2 eV, it missed the refractive index measured below the gap by 3% on average."}, "notes": ["HSE06 can hold up moments and open a false gap in a compound that is really a metal, as many with one d electron or a mixed valence are.", "The onsets share the error of HSE06's gap. In our tests on 44 magnetic insulators of 3d metals, HSE06 missed the measured gap, mostly an edge of absorption, by 0.7 eV on average, and was usually too wide.", "Coordinates of k are in the reciprocal axes of the conventional cell.", "The remaining notes are on the crystal's structure and ground state.", "r²SCAN+U can choose the wrong magnetic order, or give one to a crystal that really has none."], "caution": "Some of these results are doubtful; see the notes after them.", "values": {"refractive_index_at_long_wavelengths": 2.49, "electronic_permittivity": 6.22, "refractive_index_at_589_nm": 3.19, "refractive_index_at_589_nm_by_polarisation": {"along a": 4.1, "along b": 2.71, "along c": 2.77}, "birefringence_at_long_wavelengths": 0.334, "birefringence_at_589_nm": 1.397, "abbe_number": null, "onset_of_direct_absorption_at_1_per_μm_eV": 1.93, "onset_above_band_gap_eV": 0.19, "onset_of_direct_absorption_at_10_per_μm_eV": 2.02, "direct_absorption_at_589_nm_per_μm": 22, "efficiency_of_an_ideal_solar_cell_0.5_μm_thick_by_direct_absorption_percent": 21.3}, "structure": {"cell": {"a": 4.854, "b": 8.609, "c": 9.212}, "sites": [["Cr", "4a", 0.1023, 0.03, 0.2798], ["Cr", "4a", 0.1166, 0.6573, 0.911], ["O", "4a", 0.038, 0.0089, 0.455], ["O", "4a", 0.0786, 0.3144, 0.5194], ["O", "4a", 0.1809, 0.1037, 0.7268], ["O", "4a", 0.1844, 0.5166, 0.3135], ["O", "4a", 0.2298, 0.2051, 0.259]], "relaxed_in": "r²SCAN+U (U = 1 eV on Cr)", "starting_structure": "a calculated one from the Materials Project"}, "ground_state": {"method": "r²SCAN+U", "program": "dft", "energy_above_hull_meV_per_atom": 60, "magnetic_order": "ferromagnetic", "kind_of_order_is_decided_in_this_method": false}, "notes_on_the_results": {"notes": ["Every transition is moved up by 1.21 eV, which makes the least direct gap 1.93 eV, as in HSE06. The band gap in HSE06 is 1.74 eV, and without phonons nothing is absorbed between the two.", "The transition across r²SCAN+U's least direct gap, at a point near k = (0.28, 0, 0.14), is weak: its Kane energy 2|p|²/m is 0.06 eV, as a mean over polarisations (0.17 along a, 0.00 along b and 0.01 along c). The first transition at that point whose mean Kane energy is 1 eV or more lies 2.34 eV higher. But absorption is strong just above that gap, so the transition across the least direct gap doesn't describe the edge.", "The polarisations' onsets lie close together: their spread, from where one reaches 1 per μm to where all do, is 0.04 eV.", "Up to 9 eV, the mean ε₂, smoothed by 0.1 eV, has peaks of 5.8 at 2.2 eV, 6.3 at 4.8 eV and 5.9 at 5.5 eV.", "Light of 589 nm lies above the direct gap, so the index there is the real part of a complex one, which we haven't tested and which can change fast with the wavelength. The mean index doesn't rise from 656 nm to 486, where it is 3.12 and 2.81, so it has no Abbe number.", "The mean indices, the absorption, its onsets and the efficiency are from n and k averaged over the three principal polarisations, whose permittivities are the eigenvalues of the complex tensor. The electronic permittivity is the mean of those eigenvalues in the static limit, and so needn't be the mean index squared. At 589 nm the three polarisations have indices of 2.71, 2.77 and 4.10, and coefficients 4πk/λ of 14, 6.9 and 44 per μm. Where the polarisations differ much, a real film or powder can be far from their mean, depending on its grains' size and orientation.", "Sunlight (AM1.5G) offers 21.2 mA/cm² above the band gap of 1.74 eV, of which a film 500 nm thick on a mirror, with no reflection at its front, absorbs 16.1 by direct transitions. With only the radiative loss of a perfect absorber with that gap, a film's efficiency would be 21.3%. That is as uncertain as the absorption near the edge.", "The shift exceeds the gap that it corrects, so the strength of the absorption near the edge is uncertain. Where that absorption is strong, the index is uncertain too, even at long wavelengths. In a magnet one shift for all transitions is crude, and those within an ion's own shell, which colour many such crystals, are missing.", "The remaining notes are on the crystal's structure and ground state.", "The magnetic order is undecided, since the lowest states are too close to rank with confidence.", "In our tests on oxides of tetravalent or pentavalent Cr, so narrow a gap in r²SCAN with a U was typically a quarter of HSE06's. So it may be several times too narrow, though the only one that we could set against measurement was too wide."]}, "run_times": {"this_property": ["HSE06 single point with band energies (28 atoms, 45 k-points, bands at 8 k-points, spin-polarised): 2.3 min on 16 vCPUs (AMD EPYC).", "r²SCAN+U single point with independent-particle optics (28 atoms, 108 k-points, 243 bands, k·p interpolation between the k-points, spin-polarised): 2.0 min on 16 vCPUs (AMD EPYC).", "r²SCAN+U single point with independent-particle optics (28 atoms, 108 k-points, 1 k-point for the optics, 76 empty bands, spin-polarised): 97 s on 16 vCPUs (AMD EPYC).", "Together these used 94 vCPU-minutes."]}}